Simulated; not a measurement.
{"formula": "La6FeSn2S14", "space_group": "P3", "property": "infrared spectrum", "method": {"name": "r²SCAN, from the harmonic vibrations at Γ and the Born charges, with those charges from Berry phases, and with the electronic permittivity in HSE06", "program": "dft", "known_error": "In our tests of r²SCAN on 200 measured infrared and Raman lines of 41 crystals, half of the frequencies were within 1.6% and nine in ten within 7%, soft ones worst, but no intensity was compared with a measurement; none of those tests was on a magnet."}, "notes": ["In our tests HSE06's electronic permittivity was 5% below the measured one in MnO, and 7 to 25% below PBEsol+U's in four oxides.", "By symmetry, the optical modes are 22A + 22E, seen in both Raman and infrared spectra.", "Only a few kinds of bond are examined in naming a mode's motion, so it may also stretch others.", "The magnetic order has less symmetry than the atoms, and the modes are averaged over its domains, so any splitting that it causes is left out.", "The lines are at their harmonic, transverse frequencies. Stability away from Γ wasn't calculated. Intensities are areas, averaged over directions and for a mole of the formula as it's written. A relative one has the largest as 100. Brackets give the direction of the field that is absorbed. Only the main shares of the kinetic energy are given.", "The values leave out spin–orbit coupling.", "The remaining notes are on the crystal's structure and ground state.", "r²SCAN can choose the wrong magnetic order, or give one to a crystal that really has none."], "caution": "Some of these results are doubtful; see the notes after them.", "structure": {"cell": {"a": 10.328, "c": 6.065}, "sites": [["La", "3d", 0.1347, 0.3548, 0], ["La", "3d", 0.3567, 0.2232, 0.5001], ["Fe", "1a", 0, 0, 0.2815], ["Sn", "1b", "1/3", "2/3", 0.4216], ["Sn", "1c", "2/3", "1/3", 0.927], ["S", "1b", "1/3", "2/3", 0.8097], ["S", "1c", "2/3", "1/3", 0.3145], ["S", "3d", 0.0914, 0.2419, 0.5124], ["S", "3d", 0.0912, 0.5741, 0.2573], ["S", "3d", 0.2408, 0.1472, 0.0477], ["S", "3d", 0.5145, 0.0913, 0.7628]], "relaxed_in": "r²SCAN", "starting_structure": "a guess, made by putting other elements into a known structure and scaling its cell"}, "values": {"infrared_active_lines": 44, "strongest_line_cm-1": 164, "its_intensity_km_per_mol": 2321, "total_intensity_km_per_mol": 10846, "highest_polar_longitudinal_frequency_cm-1": 403, "lines": [{"frequency_cm-1": 47, "symmetry": "A (∥ c)", "relative_intensity": 3, "raman_active": true, "kinetic_energy": "La 80%, S 18%"}, {"frequency_cm-1": 64, "symmetry": "E (⊥ c)", "relative_intensity": 0, "raman_active": true, "kinetic_energy": "La 46%, Sn 32%, S 22%"}, {"frequency_cm-1": 70, "symmetry": "E (⊥ c)", "relative_intensity": 0, "raman_active": true, "kinetic_energy": "La 75%, Sn 15%"}, {"frequency_cm-1": 76, "symmetry": "A (∥ c)", "relative_intensity": 6, "raman_active": true, "kinetic_energy": "La 52%, S 22%, Sn 21%"}, {"frequency_cm-1": 77, "symmetry": "E (⊥ c)", "relative_intensity": 0, "raman_active": true, "kinetic_energy": "La 76%"}, {"frequency_cm-1": 80, "symmetry": "A (∥ c)", "relative_intensity": 1, "raman_active": true, "kinetic_energy": "Fe 40%, La 35%"}, {"frequency_cm-1": 89, "symmetry": "E (⊥ c)", "relative_intensity": 0, "raman_active": true, "kinetic_energy": "La 42%, Sn 36%, S 18%"}, {"frequency_cm-1": 93, "symmetry": "A (∥ c)", "relative_intensity": 3, "raman_active": true, "kinetic_energy": "La 75%, S 16%"}, {"frequency_cm-1": 93, "symmetry": "E (⊥ c)", "relative_intensity": 0, "raman_active": true, "kinetic_energy": "La 57%, Sn 29%"}, {"frequency_cm-1": 102, "symmetry": "E (⊥ c)", "relative_intensity": 0, "raman_active": true, "kinetic_energy": "La 66%, S 22%"}, {"frequency_cm-1": 105, "symmetry": "E (⊥ c)", "relative_intensity": 2, "raman_active": true, "kinetic_energy": "La 63%, Fe 20%"}, {"frequency_cm-1": 113, "symmetry": "A (∥ c)", "relative_intensity": 5, "raman_active": true, "kinetic_energy": "Sn 41%, La 35%, S 21%"}, {"frequency_cm-1": 120, "symmetry": "A (∥ c)", "relative_intensity": 38, "raman_active": true, "kinetic_energy": "S 41%, La 36%, Sn 16%"}, {"frequency_cm-1": 128, "symmetry": "E (⊥ c)", "relative_intensity": 24, "raman_active": true, "kinetic_energy": "S 74%, La 15%"}, {"frequency_cm-1": 133, "symmetry": "A (∥ c)", "relative_intensity": 0, "raman_active": true, "kinetic_energy": "La 59%, Sn 23%, S 16%"}, {"frequency_cm-1": 143, "symmetry": "E (⊥ c)", "relative_intensity": 1, "raman_active": true, "kinetic_energy": "S 74%, La 19%"}, {"frequency_cm-1": 145, "symmetry": "A (∥ c)", "relative_intensity": 17, "raman_active": true, "kinetic_energy": "La 38%, S 29%, Fe 28%"}, {"frequency_cm-1": 149, "symmetry": "E (⊥ c)", "relative_intensity": 5, "raman_active": true, "kinetic_energy": "S 50%, Fe 26%, La 22%"}, {"frequency_cm-1": 161, "symmetry": "A (∥ c)", "relative_intensity": 0, "raman_active": true, "kinetic_energy": "La 88%"}, {"frequency_cm-1": 164, "symmetry": "E (⊥ c)", "relative_intensity": 100, "raman_active": true, "kinetic_energy": "S 69%, Fe 17%"}, {"frequency_cm-1": 174, "symmetry": "A (∥ c)", "relative_intensity": 0, "raman_active": true, "kinetic_energy": "S 93%"}, {"frequency_cm-1": 177, "symmetry": "E (⊥ c)", "relative_intensity": 2, "raman_active": true, "kinetic_energy": "S 88%"}, {"frequency_cm-1": 180, "symmetry": "A (∥ c)", "relative_intensity": 7, "raman_active": true, "kinetic_energy": "S 85%"}, {"frequency_cm-1": 185, "symmetry": "E (⊥ c)", "relative_intensity": 4, "raman_active": true, "kinetic_energy": "S 92%"}, {"frequency_cm-1": 188, "symmetry": "A (∥ c)", "relative_intensity": 1, "raman_active": true, "kinetic_energy": "S 90%"}, {"frequency_cm-1": 195, "symmetry": "E (⊥ c)", "relative_intensity": 10, "raman_active": true, "kinetic_energy": "S 94%"}, {"frequency_cm-1": 198, "symmetry": "E (⊥ c)", "relative_intensity": 8, "raman_active": true, "kinetic_energy": "S 91%"}, {"frequency_cm-1": 203, "symmetry": "A (∥ c)", "relative_intensity": 3, "raman_active": true, "kinetic_energy": "S 89%"}, {"frequency_cm-1": 205, "symmetry": "E (⊥ c)", "relative_intensity": 11, "raman_active": true, "kinetic_energy": "S 96%"}, {"frequency_cm-1": 218, "symmetry": "A (∥ c)", "relative_intensity": 28, "raman_active": true, "kinetic_energy": "S 87%"}, {"frequency_cm-1": 230, "symmetry": "A (∥ c)", "relative_intensity": 4, "raman_active": true, "kinetic_energy": "S 91%"}, {"frequency_cm-1": 236, "symmetry": "E (⊥ c)", "relative_intensity": 8, "raman_active": true, "kinetic_energy": "S 93%"}, {"frequency_cm-1": 239, "symmetry": "E (⊥ c)", "relative_intensity": 82, "raman_active": true, "kinetic_energy": "S 91%"}, {"frequency_cm-1": 244, "symmetry": "A (∥ c)", "relative_intensity": 0, "raman_active": true, "kinetic_energy": "S 98%"}, {"frequency_cm-1": 249, "symmetry": "A (∥ c)", "relative_intensity": 0, "raman_active": true, "kinetic_energy": "S 94%"}, {"frequency_cm-1": 273, "symmetry": "A (∥ c)", "relative_intensity": 0, "raman_active": true, "kinetic_energy": "S 96%"}, {"frequency_cm-1": 293, "symmetry": "E (⊥ c)", "relative_intensity": 2, "raman_active": true, "kinetic_energy": "S 96%"}, {"frequency_cm-1": 299, "symmetry": "E (⊥ c)", "relative_intensity": 42, "raman_active": true, "kinetic_energy": "S 95%"}, {"frequency_cm-1": 343, "symmetry": "E (⊥ c)", "relative_intensity": 28, "raman_active": true, "kinetic_energy": "S 81%, Sn 18%", "motion": "stretches Sn–S"}, {"frequency_cm-1": 343, "symmetry": "A (∥ c)", "relative_intensity": 0, "raman_active": true, "kinetic_energy": "S 98%", "motion": "stretches Sn–S"}, {"frequency_cm-1": 345, "symmetry": "A (∥ c)", "relative_intensity": 0, "raman_active": true, "kinetic_energy": "S 99%", "motion": "stretches Sn–S"}, {"frequency_cm-1": 354, "symmetry": "E (⊥ c)", "relative_intensity": 0, "raman_active": true, "kinetic_energy": "S 80%, Sn 19%", "motion": "stretches Sn–S"}, {"frequency_cm-1": 391, "symmetry": "A (∥ c)", "relative_intensity": 10, "raman_active": true, "kinetic_energy": "S 81%, Sn 18%", "motion": "stretches Sn–S"}, {"frequency_cm-1": 393, "symmetry": "A (∥ c)", "relative_intensity": 9, "raman_active": true, "kinetic_energy": "S 82%, Sn 18%", "motion": "stretches Sn–S"}]}, "ground_state": {"method": "r²SCAN", "program": "dft", "energy_above_hull_meV_per_atom": 1, "magnetic_order": "ferromagnetic", "kind_of_order_is_decided_in_this_method": false}, "notes_on_the_results": {"notes": ["The second strongest line, at 239 cm⁻¹, is 82% as strong as the strongest, so a small error could make them change places.", "The Born charges, as means over directions and each element's atoms, are 4.24 for La, 1.80 for Fe, 3.25 for Sn and −2.41 for S. A line's dipole needn't follow from the mean Born charges, since their principal values run from 3.34 to 5.35 for La and from −3.26 to −1.65 for S.", "The remaining notes are on the crystal's structure and ground state.", "The magnetic order is undecided, since the lowest states are too close to rank with confidence.", "A distortion to a lower symmetry strains the crystal by up to 0.5% and shifts atoms by up to 0.05 Å, which is averaged out in the structure that is given.", "Without a U, the gap in r²SCAN of a compound with moments on an open d shell can be several times too narrow."]}, "run_times": {"this_property": ["r²SCAN finite-difference Γ-point phonons with their ground state (23 atoms, 45 k-points, spin-polarised): 95 min on 16 vCPUs (Intel Xeon).", "r²SCAN single point with Berry-phase polarisation, 139 runs (23 atoms, 96 k-points, spin-polarised): 52 s to 6.8 min each on 16 vCPUs, summing to 4.7 h.", "HSE06 single point (23 atoms, 24 k-points, spin-polarised): 8.3 min on 16 vCPUs (Intel Xeon).", "HSE06 DFPT permittivity and Born charges with their ground state (23 atoms, 24 k-points, further k-points of its own for the field's response, spin-polarised): 18 min on 32 vCPUs (AMD EPYC).", "Together these used 112 vCPU-hours."]}}